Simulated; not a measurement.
{"formula": "MnSc3O7", "space_group": "P2_1", "property": "effective masses", "method": {"name": "r²SCAN+U without spin–orbit coupling or phonons, as the bare bands' conductivity masses, averaged over each edge's carriers at 300 K", "program": "The DFT code and BoltzTraP2 26.3.1"}, "notes": ["A carrier's mass is the harmonic mean over directions.", "The distance to the next band is the least at one k-point, among the states within 0.1 eV of the edge.", "The moments are held in their order, which a real crystal may have lost at 300 K. Another order, even of nearly the same energy, can halve or double a heavy mass.", "These masses can depend strongly on the U, and with the same U two codes differed by a quarter in one of our tests. Real carriers in such a crystal may hop as small polarons, which are left out.", "The remaining notes are on the crystal's structure and ground state.", "In our tests on oxides, the gap in r²SCAN with a U missed measured ones by 0.5 eV on average, and was about as often too wide as too narrow.", "r²SCAN+U can choose the wrong magnetic order, or give one to a crystal that really has none."], "caution": "Some of these results are doubtful; see the notes after them.", "values": {"electron_mass_mₑ": 22, "electron_masses_by_direction_mₑ": {"along b": 16, "at 15° from the normal to the bc plane": 19, "at 15° from c": 40}, "electron_density_of_states_mass_mₑ": 20, "effective_density_of_conduction_states_at_300_K_per_cm3": 2.2e+21, "distance_to_the_next_conduction_band_of_its_spin_eV": 0.0, "hole_mass_mₑ": 3.5, "hole_masses_by_direction_mₑ": {"along b": 1.6, "at 9° from [101]": 6.1, "at 7° from [10−1]": 14}, "hole_density_of_states_mass_mₑ": 5.1, "effective_density_of_valence_states_at_300_K_per_cm3": 2.9e+20, "distance_to_the_next_valence_band_of_its_spin_eV": 0.0}, "structure": {"cell": {"a": 5.952, "b": 6.881, "c": 6.101, "beta": 110.21}, "sites": [["Mn", "2a", 0.0017, 0, 0.4949], ["Sc", "2a", 0.0029, 0.2623, 0.9621], ["Sc", "2a", 0.4576, 0.7422, 0.5143], ["Sc", "2a", 0.4694, 0.0131, 0.9521], ["O", "2a", 0.0751, 0.7507, 0.4231], ["O", "2a", 0.0813, 0.9719, 0.8251], ["O", "2a", 0.0973, 0.542, 0.8365], ["O", "2a", 0.3127, 0.4504, 0.5408], ["O", "2a", 0.3323, 0.0326, 0.5782], ["O", "2a", 0.3745, 0.2487, 0.1307], ["O", "2a", 0.3832, 0.7866, 0.1568]], "relaxed_in": "r²SCAN+U (U = 1.7 eV on Mn)", "starting_structure": "a calculated one from the Alexandria database"}, "ground_state": {"method": "r²SCAN+U", "program": "dft", "energy_above_hull_meV_per_atom": 97, "magnetic_order": "antiferromagnetic"}, "notes_on_the_results": {"notes": ["The gap of these bands, 0.65 eV, is well under HSE06's, 1.74, but HSE06 can overstate the gaps of such compounds, so either may be the nearer.", "The magnetic cell is twice as large as the crystal's primitive cell. That folds the bands, so the next band can be the same one, brought from another wavevector.", "The remaining notes are on the crystal's structure and ground state.", "The crystal's relaxation began in space group C222_1 with 22 atoms in the primitive cell, and didn't keep that symmetry.", "Against the structure on which the magnetic orders were first compared, the lowest one's relaxation strains the crystal by up to 1.8% and shifts atoms by up to 0.26 Å."], "on_the_method": {"known_error": "We have no test on magnets or on bands as narrow as its electrons' and holes', whose masses depend strongly on the functional and the U, and whose real carriers often hop as small polarons."}}, "run_times": {"this_property": ["r²SCAN+U single point with band energies, 8 runs (44 atoms, 90 k-points, spin-polarised): from 43 s (bands at 2 k-points) to 3.9 min (bands at 256 k-points) on 16 vCPUs (AMD EPYC), summing to 22 min.", "BoltzTraP2, band interpolation and Boltzmann transport (44 atoms, 18 bands, 513 irreducible k-points): 6 s on 4 vCPUs (Intel Xeon).", "Together these used 6.0 vCPU-hours."]}}